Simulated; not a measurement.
{"formula": "MgV2O6", "space_group": "C2/m", "property": "point defect", "of": {"defect": "F on O's site", "site": ["O", "4i", 0.3488, 0, 0.8853]}, "method": {"name": "r²SCAN supercell at one k-point, searched from several starting structures in PBEsol, corrected for its size, and set against HSE06's band edges", "program": "VASP 6.6.1, with our DFT code for the band edges and the permittivity, and pydefect 0.10.1 for the correction", "known_error": "Twenty donors' levels were 0.15 eV from measured ones on average, but the seven deeper than 0.1 eV were 0.4 off and the worst 1.4; formation energies were 0.5 eV off for Schottky and Frenkel pairs, nearly all in halides, and a like calculation of neutral oxygen vacancies was 0.8 eV off."}, "notes": ["Charges from +1 to −1 were calculated, in a supercell of 72 atoms whose images lie 9.7 Å apart. There, at one mean-value k-point, away from Γ, VASP relaxed nine defect structures with PBEsol, and then, with r²SCAN, the best at each charge that the defect held. A relaxation stops, often at its first step in the second functional, once it is predicted to gain under 4 meV more in the first or 8 meV in the second, and that gain is counted. One that runs out of steps may have up to 50 meV left. The size correction (after Kumagai and Oba) uses a static permittivity of 8.1 to 19.4 by axis. Of three sites it is on the one that is lowest at a charge of +1, by 0.08 and 0.51 eV in PBEsol. Its other charges were started only there, and on another site its levels may differ.", "Only the nearest neighbours are listed, so longer bonds may be left out. In such a compound of V, HSE06's gap may be too wide as well as too narrow, and the levels' depths err with it. The edges' error also passes into the formation energies of charged states, and of those with a shallow or localised carrier.", "The remaining notes are on the crystal's structure and ground state.", "A real form can lie above another if it is made at high pressure or temperature. DFT can also misrank two forms, as r²SCAN puts rutile above anatase, and hcp Co above bcc.", "In our tests on thirteen oxides of pentavalent V, the gap in r²SCAN was from 13% narrower than the measured one to 30% wider, and more often wider."], "caution": "The crystal's structure or ground state is in some doubt; see the notes after the results.", "values": {"host_band_gap_eV": 4.16, "stable_charges": [1, 0], "transition_levels": [{"charges": "+1/0", "above_valence_band_eV": 2.64, "below_conduction_band_eV": 1.52}], "formation_energy_with_fermi_level_at_valence_band_top_eV": {"+1": -2.11, "0": 0.53}, "formation_energy_with_fermi_level_in_mid_gap_eV": -0.03, "growth_for_these_energies": {"favours_the_defect": "most", "chemical_potentials_from_elements_at_0_K_eV": {"F": -3.12, "O": -1.38}, "in_equilibrium_with": ["solid Mg₂V₂O₇ from the Materials Project", "solid MgF₂ from the Materials Project", "solid V₆O₁₃ from the Materials Project"]}, "unpaired_electrons": {"+1": 0, "0": 1}, "capture_of_a_carrier": {"charge_before": 0, "captures": "hole", "zero_phonon_line_eV": 2.64, "relaxation_energy_eV": 0.49, "mean_phonon_energy_meV": 95, "huang_rhys_factor": 5.1, "classical_barrier_to_nonradiative_capture_eV": 2.36, "emission_peak_if_radiative_eV": 2.15, "emission_width_at_300_K_eV": 0.52}}, "structure": {"cell": {"a": 9.327, "b": 3.439, "c": 6.784, "beta": 111.58}, "sites": [["Mg", "2a", 0, 0, 0], ["V", "4i", 0.1952, 0, 0.6596], ["O", "4i", 0.0416, 0, 0.7267], ["O", "4i", 0.3085, 0, 0.4364], ["O", "4i", 0.3488, 0, 0.8853]], "relaxed_in": "r²SCAN", "starting_structure": "a measured one from the Crystallography Open Database"}, "ground_state": {"method": "r²SCAN", "program": "our DFT code", "energy_above_hull_meV_per_atom": 13, "magnetic_order": "none"}, "notes_on_the_results": {"notes": ["Aligned by the mean electrostatic potential, HSE06's valence-band top lies 0.66 eV below r²SCAN's, and its conduction-band bottom 0.54 eV above r²SCAN's, whose gap is 2.95 eV with the supercell's settings. Unless it is said below, a deep level stays put while those edges move, so its depth changes by that edge's shift.", "At a charge of +1, it has 2 Mg at 2.07 to 2.13 Å and 1 V at 2.11 Å, where O had 1 V at 1.67 Å and 2 Mg at 2.18 Å. At a charge of 0, with one unpaired electron and 73% of the atoms' spin on two V, it has 2 Mg at 2.07 to 2.11 Å and 1 V at 2.13 Å, where O had 1 V at 1.67 Å and 2 Mg at 2.18 Å.", "At a charge of 0 the defect can capture a hole from the valence-band top, which frees 2.64 eV. The atoms then move, by 0.8 amu^½ Å in mass-weighted distance, and give 0.49 eV to phonons, so the emission peaks at 2.15 eV. Of that relaxation, 0.24 eV is the correction for the cell's size, mostly for the ions' polarisation beyond it. The motion and its forces are only those within the cell. By the forces that set off that motion, the phonons' mean energy is 95 meV, and so the Huang–Rhys factor is 5.1. That makes the band 0.51 eV wide at half its height in the cold, and 0.52 eV at 300 K. The two states' parabolas cross 2.4 eV up, which is the classical barrier to capture without light. Any error in HSE06's gap passes into these energies. Stiff modes rule the phonons' mean energy, so the Huang–Rhys factor is a lower bound. The hole is taken from its band's edge, though by this method it first traps itself in this crystal, by 0.46 eV, which would lower the zero-phonon line by as much. In our tests in GaN, this method's emission peaks were 0.15 to 0.9 eV too low.", "F₂ and O₂ are taken as no richer than at 1000 K and 1 bar, and all else is at 0 K. With the Fermi level less than 2.11 eV above the valence-band top its energy is below zero, so it would form until it had pushed the Fermi level back.", "The remaining notes are on the crystal's structure and ground state.", "The crystal lies 13 meV per atom above another structure of this formula, one built by analogy with a form of NiV₂O₆, in space group C2/c."]}, "run_times": {"this_property": ["Our DFT code, r²SCAN single point (9 atoms, 108 k-points): 7 s on 4 vCPUs (AMD EPYC).", "Our DFT code, HSE06 single point with band energies (9 atoms, 108 k-points, bands at 6 k-points): 45 s on 16 vCPUs (AMD EPYC).", "Our DFT code, r²SCAN single point with band energies (9 atoms, 240 k-points, bands at 4 k-points): 8 s on 4 vCPUs (AMD EPYC).", "Our DFT code, r²SCAN DFPT Γ-point phonons, permittivity and Born charges with their ground state (9 atoms, 108 k-points, 108-point k-mesh for the density and further k-points of its own for the field's response): 13 s on 16 vCPUs (AMD EPYC).", "pydefect, finite-size charge corrections, 13 runs: 2 to 3 s each on 4 vCPUs (Intel Xeon), summing to 27 s.", "Its runs, timed or not, include those on the perfect crystal, and any on an element, but not those behind its hull of competing phases."]}}